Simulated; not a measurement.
{"formula": "RbZn(HSeO3)2Cl", "space_group": "P2/c", "property": "point defect", "of": {"defect": "O on Cl's site"}, "method": {"name": "r²SCAN supercell at one k-point, searched from several starting structures in PBEsol, corrected for its size, and set against HSE06's band edges", "program": "VASP 6.6.1, with our DFT code for the band edges and the permittivity, and pydefect 0.10.1 for the correction"}, "notes": ["Charges from +3 to −1 were calculated, in a supercell of 104 atoms whose images lie 12.3 Å apart. There, at one mean-value k-point, away from Γ, VASP relaxed 16 defect structures with PBEsol, and then, with r²SCAN, the best at each charge that the defect held. A relaxation stops, often at its first step in the second functional, once it is predicted to gain under 4 meV more in the first or 8 meV in the second, and that gain is counted. One that runs out of steps may have up to 50 meV left. The size correction (after Kumagai and Oba) uses a static permittivity of 4.5 to 8.0 by axis.", "Only the nearest neighbours are listed, so longer bonds may be left out.", "The remaining notes are on the crystal's structure and ground state.", "The gap in r²SCAN is typically 20 to 30% too narrow, by our tests."], "caution": "Some of these results are doubtful; see the notes after them.", "values": {"stable_charges": null, "transition_levels": null, "formation_energy_with_fermi_level_at_valence_band_top_eV": null, "formation_energy_with_fermi_level_in_mid_gap_eV": null}, "structure": {"cell": {"a": 6.426, "b": 6.157, "c": 10.733, "beta": 103.28}, "sites": [["Rb", "2e", 0, 0.1628, 0.25], ["Zn", "2f", 0.5, 0.5605, 0.25], ["H", "4g", 0.0687, 0.341, 0.589], ["Se", "4g", 0.2954, 0.311, 0.9886], ["Cl", "2f", 0.5, 0.9338, 0.25], ["O", "4g", 0.0326, 0.2155, 0.926], ["O", "4g", 0.2463, 0.4523, 0.1157], ["O", "4g", 0.3135, 0.491, 0.3835]], "relaxed_in": "r²SCAN", "starting_structure": "a measured one from the Crystallography Open Database"}, "ground_state": {"method": "r²SCAN", "program": "our DFT code", "energy_above_hull_meV_per_atom": 0, "magnetic_order": "none"}, "notes_on_the_results": {"notes": ["The band edges are HSE06's, by our DFT code, 5.9 eV apart. Aligned by the mean electrostatic potential, HSE06's valence-band top lies 0.60 eV below r²SCAN's, and its conduction-band bottom 0.39 eV above r²SCAN's, whose gap is 4.92 eV with the supercell's settings. Unless it is said below, a deep level stays put while those edges move, so its depth changes by that edge's shift.", "The defect's levels aren't settled, since at a charge of +3, +2 and +1 a run didn't finish or didn't settle.", "The study goes on without counting those runs of the defect, so none of the numbers below is settled. That leaves no calculated state at a charge of +3 and +2, though one there may be stable. It may lie far lower, so any formation energy below may be far too high, and any charge beyond those that were calculated is a guess. As the Fermi level rises through the gap, the defect's charge goes from 0 to −1. (0/−1) lies 3.32 eV above the valence-band top and 2.58 eV below the conduction-band bottom. A missing state could only deepen the acceptor level.", "At a charge of −1, it has 1 Zn at 1.82 Å, where Cl had 1 Zn at 2.30 Å. At a charge of 0, with one unpaired electron and 96% of the atoms' spin on one O, it has 1 Zn at 1.91 Å, where Cl had 1 Zn at 2.30 Å, and lies 0.3 Å off the site.", "Formation energy, not settled: 2.32 eV with the Fermi level in mid-gap (2.32 eV at the valence-band top and −0.26 eV at the conduction-band bottom), under the conditions of growth that favour the defect most, with chemical potentials, counted from the elements at 0 K, of −1.10 eV for O and −1.24 eV for Cl, in equilibrium with O₂ gas at 1000 K and 1 bar, solid Rb(H₂SeO₃)(HSeO₃) from the Materials Project, solid RbHSeO₃ from Alexandria, solid ZnSeO₃·2H₂O (structure by analogy) and solid Rb₂Zn₃(SeO₃)₄ (structure by analogy). Under the conditions that favour it least, it costs 0.15 eV more. Where the energy is below zero, the defect would form until it had moved the Fermi level.", "At a charge of −1 the defect can capture a hole from the valence-band top, which frees 3.32 eV. Its luminescence isn't settled, since its levels aren't, so these numbers are only for information. The atoms then move, by 7.0 amu^½ Å in mass-weighted distance, and give 1.03 eV to phonons, so the emission peaks at 2.29 eV. Of that relaxation, 0.33 eV is the correction for the cell's size, mostly for the ions' polarisation beyond it. The motion and its forces are only those within the cell. By the forces that set off that motion, the phonons' mean energy is 59 meV, and so the Huang–Rhys factor is 17. That makes the band 0.58 eV wide at half its height in the cold, and 0.64 eV at 300 K. The two states' parabolas cross 1.3 eV up, which is the classical barrier to capture without light. Any error in HSE06's gap passes into these energies.", "At a charge of +3, +2 and +1 at least one starting structure didn't settle, or rearranged the whole cell, and is left out."], "on_the_method": {"known_error": "This sort of defect wasn't checked systematically, but donors' levels deeper than 0.1 eV were 0.4 eV from measured ones on average, and anion vacancies' 0.6 eV; formation energies were 0.5 eV off for Schottky and Frenkel pairs, nearly all in halides, and a like calculation of neutral oxygen vacancies was 0.8 eV off."}}, "run_times": {"this_property": ["Our DFT code, r²SCAN single point (26 atoms, 24 k-points): 14 s on 4 vCPUs (Intel Xeon).", "Our DFT code, HSE06 single point with band energies (26 atoms, 12 k-points, bands at 1 k-point): 61 s on 16 vCPUs (Intel Xeon).", "Our DFT code, r²SCAN single point with band energies (26 atoms, 48 k-points, bands at 4 k-points): 13 s on 16 vCPUs (Intel Xeon).", "Our DFT code, r²SCAN DFPT Γ-point phonons, permittivity and Born charges with their ground state (26 atoms, 24 k-points, further k-points of its own for the field's response): 77 s on 16 vCPUs (Intel Xeon).", "pydefect, finite-size charge corrections, 9 runs: 2 to 4 s each on 4 vCPUs, summing to 26 s.", "Its runs, timed or not, include those on the perfect crystal, and any on an element, but not those behind its hull of competing phases."]}}